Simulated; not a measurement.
{"material": "amorphous SiO₂/largely crystalline HfO₂ with an oxide layer of 75% Th and 25% Mo", "family": "dipole layers between amorphous silica and largely crystalline hafnia", "design": {"dopant": "Mo", "codopant": "Th", "share": 75}, "added_cations_1e14_per_cm2": {"Mo": 1.81, "Th": 5.44}, "method": "Learned potentials made this structure. NEP89 quenched the two films, and PET-MAD relaxed them, and then, with every mass set to 25 u, melted the middle of the stack at 5000 K, held it at 3200 K for 4.5 ps, cooled it to 1400 K in 9 ps and then to 100 K, and relaxed it. r²SCAN at 500 eV (PAW, Γ point, dipole correction) then relaxed it for up to 12 steps, towards 0.12 eV/Å. Atoms tagged 0 stayed where the potentials put them, and those tagged 2 moved as one body. The undoped stacks' and crystalline oxides' values were calculated beforehand in the DFT code, with the same PAW files. A threshold shift is the vacuum step of a blank, which is the same stack with a layer of HfO₂, less this stack's.", "check_against_measurements": "This method missed its check: for six elements, differences between mean shifts were 0.32 V off, where 0.25 was allowed and predicting no change gives 0.44. That supports a large change's direction, and not its size. The other quantities are unchecked. No measured shift was compared for Mo. No measured shift was compared for Th.", "limits": "There is no silicon channel, gate metal or fixed charge, and the layer was put at the interface by hand. The potentials have no explicit long-range electrostatics. PET-MAD's energies favour large dipoles more than r²SCAN's do, so it probably exaggerates differences between layers. The slab's free faces can set its gap. The melt's height is fixed by an assumed volume for each oxide, which the added thickness mostly repeats.", "note": "This is one small glass. Its step scatters from glass to glass by 0.6 to 1.2 V, depending on the layer, so only the mean of many is a prediction. A state's shares are as the DFT code divides it among the atoms, and another division would give other shares.", "zero_of_the_shifts": "The blank only adds HfO₂ to HfO₂, which should shift nothing, yet its vacuum step lies 0.26 ± 0.05 V from that of the stack with no layer, for an unknown cause. So the zero of these shifts is unsure by about that much, and those from the blank were mostly more negative than the measured ones.", "threshold_shift_of_all_cells_V": {"mean": -0.302, "standard_error": 0.068, "cells": 125, "mean_from_the_stack_with_no_layer": -0.033}, "r2SCAN": {"vacuum_step_hafnia_less_silica_eV": -1.41, "slab_gap_eV": 3.758, "highest_filled_state_shares": {"O": 0.94, "Si": 0.0, "Hf": 0.03, "Th": 0.02, "Mo": 0.0}, "lowest_empty_state_shares": {"O": 0.39, "Si": 0.0, "Hf": 0.01, "Th": 0.07, "Mo": 0.53}, "threshold_shift_V": -0.43, "largest_force_left_eV_per_angstrom": 0.097, "dopants": {"Mo": {"effective_coordination_number": 3.86, "oxygen_bond_angstrom": 1.761, "share_of_its_oxygens_on_Si": 0.0, "share_of_its_oxygens_on_Hf": 0.12}, "Th": {"effective_coordination_number": 6.04, "oxygen_bond_angstrom": 2.342, "share_of_its_oxygens_on_Si": 0.18, "share_of_its_oxygens_on_Hf": 0.57}}, "Si_O_Si_bridges": 45, "oxygens_on_one_Si": 6, "O_O_bonds": 0}, "structure_from_the_learned_potentials": {"cell_angstrom": [10.5, 10.5, 30.0], "elements": "O Si O Si O O Si Si O Si O Si O O O O Si O O O O Si Si O O O Si O O O O O Si O O O O Si O O O O Si O O Si Si Si O O O Si O O Si O O O O O O Si Si O O O O O Si Si Si Si O Hf O O Hf O O O Hf Hf O O O Hf O Hf O Hf O O Hf O O O O Hf O O O O O Hf Hf O O Hf Hf O O Hf Hf O Hf O O Hf O O O O O O O O Hf O Hf O Hf O O O O O O Hf O O O Hf Hf Hf O O O Th O Mo O O O Th O Th O Th Th O O O O Th O Mo O O O O", "tags": "00111000011111000101011110011001010101110110101111110011011000000000001111222222211212111121222212111111212122222222212111122221112212121111211111111111111111111111111111", "positions_angstrom": [[10.264, 2.8, 5.368], [2.263, 7.018, 6.913], [5.649, 7.561, 12.559], [8.849, 1.034, 10.742], [6.333, 5.91, 9.852], [3.798, 2.827, 8.158], [10.419, 5.594, 7.408], [8.931, 3.667, 5.877], [3.517, 6.931, 5.91], [4.602, 8.359, 11.641], [4.752, 1.178, 10.074], [4.198, 2.668, 9.731], [8.153, 6.976, 13.077], [5.366, 9.198, 10.519], [2.628, 7.058, 8.493], [5.298, 7.05, 7.734], [6.586, 6.3, 8.326], [7.73, 5.364, 17.051], [7.691, 7.498, 8.391], [9.224, 6.732, 10.704], [1.378, 5.684, 6.73], [9.258, 3.597, 11.584], [2.712, 3.455, 14.125], [9.012, 2.017, 9.494], [3.685, 9.211, 12.665], [4.754, 1.205, 6.216], [3.985, 2.627, 6.553], [7.368, 0.358, 10.461], [0.229, 3.444, 10.878], [5.816, 10.239, 8.187], [1.142, 0.468, 5.999], [8.406, 2.696, 15.354], [9.658, 3.0, 8.439], [1.897, 3.934, 12.784], [2.437, 2.69, 6.005], [6.355, 5.055, 12.319], [10.167, 6.987, 8.185], [9.5, 6.449, 12.329], [5.413, 3.59, 10.264], [3.632, 3.408, 17.4], [7.506, 3.908, 5.091], [1.243, 8.323, 10.405], [5.89, 0.037, 9.791], [3.308, 9.922, 7.309], [9.463, 4.82, 12.617], [5.055, 7.336, 6.146], [0.316, 9.541, 9.789], [9.056, 7.474, 9.262], [8.048, 4.095, 10.587], [8.821, 2.077, 12.018], [9.332, 9.027, 9.431], [6.53, 4.614, 10.782], [1.452, 8.335, 6.405], [1.031, 9.946, 8.405], [2.252, 7.057, 10.073], [2.843, 3.103, 10.503], [5.306, 8.948, 5.923], [1.75, 5.581, 10.594], [10.283, 0.196, 10.838], [5.923, 6.235, 5.281], [10.247, 4.506, 8.591], [1.723, 9.815, 6.984], [6.281, 4.722, 5.852], [6.855, 5.044, 7.342], [4.933, 3.802, 5.924], [8.547, 2.899, 7.26], [9.44, 5.187, 6.187], [0.447, 2.175, 7.854], [0.943, 2.064, 6.284], [4.836, 10.209, 6.881], [1.708, 4.04, 11.174], [6.621, 6.423, 13.181], [9.734, 0.446, 14.243], [0.698, 9.385, 19.637], [0.605, 6.48, 24.846], [0.6, 8.922, 24.907], [9.354, 2.534, 24.484], [2.351, 6.529, 22.887], [4.1, 6.479, 24.844], [2.352, 1.282, 22.903], [2.351, 7.775, 24.476], [2.32, 4.974, 16.534], [2.374, 0.27, 19.152], [9.351, 9.254, 23.094], [5.497, 8.032, 18.903], [5.854, 2.534, 24.485], [4.085, 5.414, 21.184], [5.845, 6.704, 20.725], [4.026, 0.156, 21.248], [2.363, 6.81, 20.822], [5.848, 6.533, 22.886], [6.603, 2.467, 17.477], [0.604, 5.116, 23.369], [2.352, 4.0, 23.088], [7.603, 8.922, 24.909], [0.602, 3.678, 24.903], [7.432, 2.569, 20.641], [9.352, 7.778, 24.477], [2.029, 2.794, 19.125], [0.75, 0.143, 21.252], [5.664, 0.157, 19.205], [2.365, 8.212, 19.231], [0.54, 5.422, 21.252], [9.319, 6.812, 20.802], [4.102, 10.368, 23.385], [9.93, 8.596, 15.822], [9.355, 6.53, 22.89], [0.516, 4.148, 19.592], [7.603, 10.37, 23.387], [5.854, 4.004, 23.09], [7.603, 1.236, 24.862], [2.352, 2.532, 24.485], [0.602, 10.368, 23.386], [9.356, 4.0, 23.086], [7.605, 5.116, 23.366], [0.605, 1.235, 24.862], [4.1, 8.92, 24.905], [9.317, 1.532, 20.763], [4.103, 1.234, 24.86], [4.298, 2.651, 20.387], [2.235, 5.38, 19.398], [7.585, 5.441, 21.198], [9.504, 2.841, 19.149], [5.853, 9.258, 23.098], [7.606, 3.679, 24.9], [5.853, 1.286, 22.903], [5.851, 7.776, 24.476], [0.58, 7.963, 21.08], [5.869, 1.332, 20.823], [6.227, 0.79, 14.94], [4.102, 5.116, 23.368], [2.351, 9.254, 23.094], [5.713, 5.315, 19.17], [9.353, 1.281, 22.904], [3.626, 0.561, 16.588], [7.6, 6.481, 24.84], [7.608, 0.14, 21.228], [2.324, 1.572, 20.783], [7.629, 7.962, 17.124], [0.56, 4.673, 17.495], [4.101, 3.677, 24.901], [2.349, 1.804, 17.278], [4.061, 9.342, 19.595], [3.914, 4.311, 19.201], [0.687, 0.642, 16.786], [3.825, 5.889, 17.46], [9.784, 8.055, 18.866], [9.603, 6.583, 17.023], [4.146, 7.956, 21.066], [0.182, 10.122, 15.366], [9.57, 0.131, 19.35], [1.876, 3.051, 15.528], [0.367, 7.048, 12.938], [2.391, 7.34, 13.999], [3.634, 2.175, 13.836], [7.654, 9.4, 18.812], [4.074, 8.163, 15.268], [5.72, 6.778, 16.719], [7.625, 4.062, 18.892], [1.339, 6.612, 15.808], [0.578, 2.668, 21.124], [8.299, 0.274, 16.876], [9.417, 5.546, 19.235], [4.13, 0.051, 14.523], [6.246, 6.161, 14.699], [7.376, 1.582, 16.105], [1.746, 9.629, 14.548], [3.572, 7.265, 11.001], [7.592, 7.881, 20.577], [3.203, 4.977, 14.628]]}, "structure_after_r2SCAN": {"cell_angstrom": [10.5, 10.5, 30.0], "elements": "O Si O Si O O Si Si O Si O Si O O O O Si O O O O Si Si O O O Si O O O O O Si O O O O Si O O O O Si O O Si Si Si O O O Si O O Si O O O O O O Si Si O O O O O Si Si Si Si O Hf O O Hf O O O Hf Hf O O O Hf O Hf O Hf O O Hf O O O O Hf O O O O O Hf Hf O O Hf Hf O O Hf Hf O Hf O O Hf O O O O O O O O Hf O Hf O Hf O O O O O O Hf O O O Hf Hf Hf O O O Th O Mo O O O Th O Th O Th Th O O O O Th O Mo O O O O", "tags": "00111000011111000101011110011001010101110110101111110011011000000000001111222222211212111121222212111111212122222222212111122221112212121111211111111111111111111111111111", "positions_angstrom": [[10.264, 2.8, 5.368], [2.263, 7.018, 6.913], [5.582, 7.722, 12.533], [8.802, 1.058, 10.734], [6.285, 5.941, 9.847], [3.798, 2.827, 8.158], [10.419, 5.594, 7.408], [8.931, 3.667, 5.877], [3.517, 6.931, 5.91], [4.485, 8.473, 11.648], [4.725, 1.238, 10.065], [4.114, 2.708, 9.745], [8.016, 7.0, 13.1], [5.248, 9.272, 10.503], [2.628, 7.058, 8.493], [5.298, 7.05, 7.734], [6.586, 6.3, 8.326], [7.335, 5.727, 17.021], [7.691, 7.498, 8.391], [9.114, 6.722, 10.686], [1.378, 5.684, 6.73], [9.151, 3.628, 11.59], [2.465, 3.702, 14.144], [8.969, 2.04, 9.484], [3.546, 9.348, 12.634], [4.754, 1.205, 6.216], [3.985, 2.627, 6.553], [7.325, 0.371, 10.453], [0.114, 3.508, 10.856], [5.816, 10.239, 8.187], [1.142, 0.468, 5.999], [8.11, 3.006, 15.234], [9.658, 3.0, 8.439], [1.738, 4.06, 12.734], [2.437, 2.69, 6.005], [6.19, 5.164, 12.34], [10.167, 6.987, 8.185], [9.34, 6.473, 12.311], [5.253, 3.681, 10.326], [3.239, 3.738, 17.393], [7.506, 3.908, 5.091], [1.2, 8.341, 10.396], [5.844, 0.08, 9.783], [3.308, 9.922, 7.309], [9.343, 4.853, 12.627], [5.055, 7.336, 6.146], [0.287, 9.568, 9.779], [9.047, 7.482, 9.251], [7.898, 4.089, 10.64], [8.765, 2.096, 12.007], [9.317, 9.034, 9.416], [6.404, 4.674, 10.823], [1.452, 8.335, 6.405], [1.031, 9.946, 8.405], [2.214, 7.084, 10.06], [2.72, 3.108, 10.475], [5.306, 8.948, 5.923], [1.69, 5.615, 10.54], [10.246, 0.226, 10.82], [5.923, 6.235, 5.281], [10.247, 4.506, 8.591], [1.723, 9.815, 6.984], [6.281, 4.722, 5.852], [6.855, 5.044, 7.342], [4.933, 3.802, 5.924], [8.547, 2.899, 7.26], [9.44, 5.187, 6.187], [0.447, 2.175, 7.854], [0.943, 2.064, 6.284], [4.836, 10.209, 6.881], [1.604, 4.085, 11.13], [6.45, 6.531, 13.199], [9.409, 0.665, 14.159], [0.215, 9.786, 19.584], [0.124, 6.929, 24.793], [0.119, 9.371, 24.854], [8.874, 2.983, 24.432], [1.87, 6.978, 22.834], [3.62, 6.928, 24.791], [1.871, 1.73, 22.85], [1.87, 8.224, 24.423], [1.887, 5.276, 16.478], [1.922, 0.675, 19.081], [8.87, 9.703, 23.041], [5.032, 8.427, 18.823], [5.373, 2.983, 24.432], [3.618, 5.839, 21.133], [5.387, 7.12, 20.662], [3.548, 0.56, 21.193], [1.889, 7.227, 20.77], [5.368, 6.982, 22.833], [6.235, 2.872, 17.338], [0.123, 5.565, 23.316], [1.871, 4.448, 23.035], [7.122, 9.371, 24.856], [0.121, 4.127, 24.85], [6.948, 2.968, 20.562], [8.871, 8.226, 24.424], [1.563, 3.186, 19.071], [0.287, 0.56, 21.19], [5.214, 0.553, 19.162], [1.891, 8.617, 19.191], [0.064, 5.844, 21.201], [8.85, 7.216, 20.738], [3.621, 10.817, 23.332], [9.642, 8.966, 15.86], [8.874, 6.978, 22.837], [0.061, 4.539, 19.543], [7.122, 10.819, 23.334], [5.373, 4.453, 23.037], [7.122, 1.685, 24.809], [1.872, 2.98, 24.432], [0.121, 10.817, 23.333], [8.875, 4.449, 23.033], [7.124, 5.565, 23.314], [0.124, 1.684, 24.809], [3.619, 9.369, 24.852], [8.842, 1.938, 20.712], [3.622, 1.683, 24.808], [3.824, 3.055, 20.354], [1.772, 5.781, 19.369], [7.114, 5.863, 21.155], [9.046, 3.229, 19.109], [5.372, 9.707, 23.045], [7.125, 4.128, 24.847], [5.372, 1.734, 22.85], [5.37, 8.225, 24.423], [0.096, 8.387, 21.031], [5.387, 1.732, 20.779], [5.923, 1.095, 14.858], [3.621, 5.564, 23.315], [1.87, 9.703, 23.041], [5.263, 5.71, 19.121], [8.872, 1.73, 22.851], [3.299, 0.813, 16.611], [7.119, 6.93, 24.787], [7.126, 0.56, 21.191], [1.851, 1.985, 20.729], [7.181, 8.336, 17.051], [0.124, 5.052, 17.441], [3.62, 4.126, 24.848], [2.034, 2.092, 17.279], [3.605, 9.74, 19.526], [3.454, 4.729, 19.163], [0.35, 1.034, 16.67], [3.367, 6.226, 17.398], [9.315, 8.452, 18.808], [9.176, 6.939, 16.964], [3.687, 8.373, 21.004], [-0.09, 10.438, 15.296], [9.081, 0.52, 19.323], [1.539, 3.348, 15.49], [0.188, 7.144, 12.869], [2.128, 7.572, 13.945], [3.408, 2.424, 13.941], [7.189, 9.799, 18.732], [3.825, 8.462, 15.265], [5.29, 7.126, 16.643], [7.166, 4.44, 18.837], [0.975, 6.916, 15.709], [0.114, 3.087, 21.088], [7.905, 0.644, 16.835], [8.957, 5.924, 19.181], [3.846, 0.272, 14.536], [5.974, 6.348, 14.695], [7.038, 1.952, 16.011], [1.464, 9.884, 14.472], [3.492, 7.326, 11.034], [7.125, 8.29, 20.501], [2.886, 5.265, 14.595]]}, "run_times": ["melt and quench of 2 cells with the learned potential PET-MAD, 64 runs (170 atoms): 2,316 to 6,025 s each on 4 vCPUs (AMD EPYC, Intel Xeon).", "r²SCAN relaxation, 127 runs (170 atoms): 137 to 1,621 s each on 16 vCPUs (AMD EPYC, Intel Xeon).", "HSE06 single point, 4 runs (170 atoms): 528 to 2,302 s each on 16 vCPUs (AMD EPYC, Intel Xeon)."]}